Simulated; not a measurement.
{"formula": "C6H20CuNiO16", "space_group": "P-1", "property": "refractive index and optical absorption", "method": {"name": "r²SCAN+U+rVV10 by independent particles, moved to HSE06's gap, without excitons, local fields, phonons or spin–orbit coupling", "program": "dft", "known_error": "We have no test on magnets, and in our tests on 54 other crystals with direct gaps over 1.2 eV, it missed the refractive index measured below the gap by 3% on average."}, "notes": ["The onsets share the error of HSE06's gap. In our tests on 44 magnetic insulators of 3d metals, HSE06 missed the measured gap, mostly an edge of absorption, by 0.7 eV on average, and was usually too wide.", "The remaining notes are on the crystal's structure and ground state.", "r²SCAN binds monovalent Cu in oxides too weakly against divalent Cu and the metal, by about 0.1 eV for each Cu atom in our test against measurement. So it makes Cu₂O unstable against CuO and Cu, though the real one is stable.", "r²SCAN+U+rVV10 can choose the wrong magnetic order, or give one to a crystal that really has none."], "caution": "Some of these results are doubtful; see the notes after them.", "values": {"refractive_index_at_long_wavelengths": 1.55, "electronic_permittivity": 2.39, "refractive_index_at_589_nm": 1.56, "refractive_index_at_589_nm_by_polarisation": {"at 43° from c": 1.46, "at 42° from a": 1.58, "at 41° from b": 1.63}, "birefringence_at_long_wavelengths": 0.155, "birefringence_at_589_nm": 0.163, "abbe_number": 71, "onset_of_direct_absorption_at_1_per_μm_eV": 5.89, "onset_above_band_gap_eV": 1.32, "onset_of_direct_absorption_at_10_per_μm_eV": 5.96, "direct_absorption_at_589_nm_per_μm": 0, "efficiency_of_an_ideal_solar_cell_0.5_μm_thick_by_direct_absorption_percent": 0.0}, "structure": {"cell": {"a": 5.135, "b": 7.437, "c": 10.06, "alpha": 107.08, "beta": 97.59, "gamma": 97.21}, "sites": [["Cu", "1a", 0, 0, 0], ["Ni", "1b", 0, 0, 0.5], ["H", "2i", 0.1618, 0.5456, 0.3153], ["H", "2i", 0.2268, 0.9804, 0.7352], ["H", "2i", 0.2539, 0.9628, 0.2848], ["H", "2i", 0.2657, 0.3422, 0.6785], ["H", "2i", 0.2832, 0.4841, 0.1564], ["H", "2i", 0.2782, 0.2851, 0.8838], ["H", "2i", 0.308, 0.8039, 0.6273], ["H", "2i", 0.3393, 0.3112, 0.5255], ["H", "2i", 0.403, 0.8534, 0.3753], ["H", "2i", 0.4828, 0.177, 0.9443], ["C", "2i", 0.1221, 0.6261, 0.8654], ["C", "2i", 0.1558, 0.4278, 0.2199], ["C", "2i", 0.2934, 0.2783, 0.2586], ["O", "2i", 0.1637, 0.8808, 0.6422], ["O", "2i", 0.1971, 0.789, 0.9592], ["O", "2i", 0.2317, 0.8923, 0.3527], ["O", "2i", 0.2524, 0.1065, 0.1764], ["O", "2i", 0.2711, 0.5034, 0.845], ["O", "2i", 0.2936, 0.2452, 0.5929], ["O", "2i", 0.3024, 0.1595, 0.8897], ["O", "2i", 0.457, 0.3319, 0.3722]], "relaxed_in": "r²SCAN+U+rVV10 (U = 2.4 eV on Ni)", "starting_structure": "a measured one from the Crystallography Open Database"}, "ground_state": {"method": "r²SCAN+U+rVV10", "program": "dft", "energy_above_hull_meV_per_atom": 46, "magnetic_order": "ferromagnetic", "kind_of_order_is_decided_in_this_method": false}, "notes_on_the_results": {"notes": ["Every transition is moved up by 2.97 eV, which makes the least direct gap 4.74 eV, as in HSE06. The band gap in HSE06 is 4.56 eV, and without a phonon or the flip of a spin nothing is absorbed between the two.", "The transition across r²SCAN+U+rVV10's least direct gap, at Γ, is forbidden or nearly so: its Kane energy 2|p|²/m is under 0.01 eV. No transition at that point up to 3.0 eV higher has a mean Kane energy of 1 eV.", "Direct absorption that is under 1 per μm, but can still matter in a thick piece, begins at the least direct gap of 4.74 eV.", "Some polarisation reaches 1 per μm at 4.81 eV, and each has done so by 7.37 eV. But they don't all reach it at once until 8.00 eV.", "Up to 12 eV, the mean ε₂, smoothed by 0.1 eV, has peaks of 0.29 at 6.0 eV, 0.96 at 6.8 eV, 1.3 at 8.9 eV and 1.9 at 9.9 eV.", "The shift exceeds the gap that it corrects, so the strength of the absorption near the edge is uncertain. Where that absorption is strong, the index is uncertain too, even at long wavelengths. In a magnet one shift for all transitions is crude, and those within an ion's own shell, which colour many such crystals, are missing.", "The remaining notes are on the crystal's structure and ground state.", "The magnetic order is undecided, since the lowest states are too close to rank with confidence.", "The crystal has moments on Cu, which has no U, and in our tests on such compounds the gap in r²SCAN+U+rVV10 was typically a third of HSE06's."]}, "run_times": {"this_property": ["HSE06 single point with band energies (44 atoms, 24 k-points, bands at 4 k-points, spin-polarised): 61 s on 16 vCPUs (AMD EPYC).", "r²SCAN+U+rVV10 single point with independent-particle optics (44 atoms, 128 k-points, 64-point k-mesh for the optics, 191 bands, k·p interpolation between the k-points, spin-polarised): 94 s on 16 vCPUs (AMD EPYC).", "r²SCAN+U+rVV10 single point with independent-particle optics (44 atoms, 128 k-points, 1 k-point for the optics, 60 empty bands, spin-polarised): 2.6 min on 16 vCPUs (AMD EPYC).", "Together these used 83 vCPU-minutes."]}}